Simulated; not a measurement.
{"formula": "PtCuIn4", "space_group": "P4/mmm", "property": "orbital make-up of the electronic states", "method": {"name": "r²SCAN, with Löwdin's projections of the states", "program": "our DFT code", "known_error": "In our tests on 61 crystals, our DFT code and VASP agreed within 0.05 eV on a centre and 1 point on a share nine times in ten, but another choice of orbitals often changes a share by 10 to 60% of itself, and typically moves a centre by 0.1 eV, or by 0.3 for an early metal's d and 0.7 for a metal's p."}, "notes": ["Our DFT code projects the states on free atoms' orbitals, made orthogonal by Löwdin's method, and our own script averages over energy, so counts and shares are approximate.", "A shell's centre is the mean energy of the middle 80% of its filled states, over all its element's atoms, and its marks are the means around their 10% and 90% points. Its count includes its share of the bonds, so a formally empty shell has one too.", "Energies are from the Fermi level, and states are counted down to −12 eV, or −17 for In 5s and In 5p. A shell may have gaps between its marks, so its centre is a mean and needn't be a level. Weight in a distant band can pull a mark far out, and the centre too.", "Densities of states are of both spins, and are converged to about 5%, except beside narrow peaks and in dips. Those at the Fermi level are averaged over about 0.1 eV, so beside a steep edge they take in its tail.", "The rest of the states lies in shells that aren't named, such as most elements' outer s, or in no orbital, as between the atoms. Most metals' empty p shells aren't projected on, so their neighbours' counts and shares take in part of that weight.", "These states are calculated without spin–orbit coupling, which would split In 5p and Pt 5d."], "structure": {"cell": {"a": 4.495, "c": 6.35}, "sites": [["Pt", "1a", 0, 0, 0], ["Cu", "1d", 0.5, 0.5, 0.5], ["In", "4i", 0, 0.5, 0.2545]], "relaxed_in": "r²SCAN", "starting_structure": "a calculated one from the Alexandria database"}, "values": {"filled_shells": {"Pt 5d": {"electrons_per_atom": 9.0, "centre_eV": -3.55, "lower_mark_eV": -5.1, "upper_mark_eV": -2.1}, "Cu 3d": {"electrons_per_atom": 9.7, "centre_eV": -3.44, "lower_mark_eV": -4.1, "upper_mark_eV": -2.9}, "In 5s": {"electrons_per_atom": 1.1, "centre_eV": -5.74, "lower_mark_eV": -8.8, "upper_mark_eV": -1.5}, "In 5p": {"electrons_per_atom": 2.0, "centre_eV": -3.45, "lower_mark_eV": -7.6, "upper_mark_eV": -0.6}}, "states_at_the_fermi_level_per_eV_per_atom": 0.34, "mean_states_per_eV_per_atom_in_ranges_from_the_fermi_level": {"−1.5 to 0 eV": 0.4, "−0.3 to 0 eV": 0.36, "0 to 0.3 eV": 0.32, "0 to 1.5 eV": 0.3}, "shares_at_the_fermi_level_percent": {"In 5p": 65, "In 5s": 14, "Pt 5d": 9, "Cu 3d": 4, "the rest": 8}, "states_at_the_fermi_level_per_eV_per_atom_of_its_element": {"Pt 5d": 0.19, "Cu 3d": 0.082, "In 5s": 0.073, "In 5p": 0.34}}, "ground_state": {"method": "r²SCAN", "program": "our DFT code", "energy_above_hull_meV_per_atom": 0, "magnetic_order": "none"}, "notes_on_the_results": {"notes": ["Within 1.5 eV of the Fermi level the density of states, per eV and atom and averaged over about 0.1 eV, is highest (0.46) at the lower end of that range. Within 1.5 eV of the Fermi level it is lowest (0.27) at +0.95 eV."]}, "run_times": {"this_property": ["Our DFT code, r²SCAN single point with density of states (6 atoms, 384 k-points, 2,475-point k-mesh for the density of states): 39 s on 4 vCPUs (AMD EPYC)."]}}